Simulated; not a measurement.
{"formula": "RbAg3S2", "space_group": "C2/m", "property": "refractive index and optical absorption", "method": {"name": "r²SCAN by independent particles, moved to HSE06's gap, without excitons, local fields, phonons or spin–orbit coupling", "program": "dft", "known_error": "In our tests on 54 crystals with direct gaps over 1.2 eV, it missed the refractive index measured below the gap by 3% on average, while Abbe numbers were about a quarter too high, and absorption near the edge was often only half the measured."}, "notes": ["The onsets share the error of HSE06's gap. In our tests on 80 compounds of Cu or Ag, HSE06 missed the measured gap by 0.35 eV on average, and was usually too narrow.", "The remaining notes are on the crystal's structure and ground state.", "r²SCAN puts Cu's and Ag's filled d levels too high, so such a compound's gap is typically 0.6 to 1.1 eV too narrow, and can close."], "caution": "Some of these results are doubtful; see the notes after them.", "values": {"refractive_index_at_long_wavelengths": 2.54, "electronic_permittivity": 6.44, "refractive_index_at_589_nm": 2.7, "refractive_index_at_589_nm_by_polarisation": {"along b": 2.63, "perpendicular to the bc plane": 2.64, "along c": 2.81}, "birefringence_at_long_wavelengths": 0.076, "birefringence_at_589_nm": 0.18, "abbe_number": null, "onset_of_direct_absorption_at_1_per_μm_eV": 1.26, "onset_above_band_gap_eV": 0.12, "onset_of_direct_absorption_at_10_per_μm_eV": 2.54, "direct_absorption_at_589_nm_per_μm": 7.7, "efficiency_of_an_ideal_solar_cell_0.5_μm_thick_by_direct_absorption_percent": 28.6}, "structure": {"cell": {"a": 16.073, "b": 4.298, "c": 8.858, "beta": 114.34}, "sites": [["Rb", "4i", 0.1329, 0, 0.0414], ["Ag", "4i", 0.0604, 0, 0.4054], ["Ag", "4i", 0.3111, 0, 0.5865], ["Ag", "4i", 0.4025, 0, 0.3493], ["S", "4i", 0.1967, 0, 0.704], ["S", "4i", 0.4805, 0, 0.773]], "relaxed_in": "r²SCAN", "starting_structure": "a calculated one from the Materials Project"}, "ground_state": {"method": "r²SCAN", "program": "dft", "energy_above_hull_meV_per_atom": 9, "magnetic_order": "none"}, "notes_on_the_results": {"notes": ["Every transition is moved up by 0.57 eV, which makes the least direct gap 1.23 eV, as in HSE06. The band gap in HSE06 is 1.15 eV, and without phonons nothing is absorbed between the two.", "The transition across r²SCAN's least direct gap, at Γ, is allowed: its Kane energy 2|p|²/m is 1.40 eV, as a mean over polarisations. That is summed over the 2 transitions within about 0.03 eV of the lowest.", "Some polarisation reaches 1 per μm at 1.23 eV, and at 1.61 eV all of them do, a spread of 0.38 eV. The first polarisation lies along b and the last perpendicular to the ab plane, 90° apart.", "Up to 8 eV, the mean ε₂, smoothed, has peaks of 6.4 at 4.7 eV and 6.6 at 6.1 eV.", "Light of 589 nm lies above the direct gap, so the index there is the real part of a complex one, which we haven't tested and which can change fast with the wavelength. The mean index rises by 0.0131 from 656 to 486 nm, for an Abbe number of 129.7, which doesn't count, since the crystal absorbs at or near those wavelengths.", "Sunlight (AM1.5G) offers 42.6 mA/cm² above the band gap of 1.15 eV, of which a film 500 nm thick on a mirror, with no reflection at its front, absorbs 36.6 by direct transitions. With only the radiative loss of a perfect absorber with that gap, a film's efficiency would be 28.6%.", "The remaining notes are on the crystal's structure and ground state.", "Another structure of this formula, one from OQMD in space group P-3m1, lies 6 meV per atom below the crystal."]}, "run_times": {"this_property": ["HSE06 single point with band energies (12 atoms, 60 k-points, bands at 3 k-points): 42 s on 16 vCPUs (AMD EPYC).", "r²SCAN single point with independent-particle optics, 2 runs (12 atoms, 120 k-points): 47 s (1 k-point for the optics, 18 empty bands) and 27 min (52 empty bands) on 4 vCPUs (AMD EPYC).", "Together these used 2.0 vCPU-hours."]}}